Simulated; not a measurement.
{"formula": "RbBeI3", "space_group": "C2/m", "property": "effective masses", "method": {"name": "r²SCAN+rVV10 without spin–orbit coupling or phonons, as the bare bands' conductivity masses, averaged over each edge's carriers at 300 K", "program": "The DFT code and BoltzTraP2 26.3.1", "known_error": "In our tests against HSE06 with spin–orbit coupling, r²SCAN's mean masses were 8% off for the electrons of 12 semiconductors and 13% off for the holes of nine, which were mostly too light."}, "notes": ["A carrier's mass is the harmonic mean over directions.", "The distance to the next band is the least at one k-point, among the states within 0.1 eV of the edge.", "Spin–orbit coupling on its heavy atoms can change the masses markedly.", "The remaining notes are on the crystal's structure and ground state.", "The gap of a halide in r²SCAN+rVV10 is typically 25 to 35% too narrow, by our tests.", "With spin–orbit coupling a gap in r²SCAN+rVV10 is usually too narrow, so it needn't be nearer the real one than the gap without."], "structure": {"cell": {"a": 12.401, "b": 10.182, "c": 5.948, "beta": 93.21}, "sites": [["Rb", "4i", 0.1711, 0, 0.7513], ["Be", "4g", 0, 0.3445, 0], ["I", "4i", 0.3957, 0, 0.2172], ["I", "8j", 0.1179, 0.2158, 0.2403]], "relaxed_in": "r²SCAN+rVV10", "starting_structure": "a calculated one from the Alexandria database"}, "values": {"electron_mass_mₑ": 0.75, "electron_masses_by_direction_mₑ": {"at 10° from [101]": 0.62, "along b": 0.73, "at 28° from [10−1]": 0.99}, "electron_density_of_states_mass_mₑ": 0.79, "effective_density_of_conduction_states_at_300_K_per_cm3": 1.8e+19, "conduction_bottom_at": "Γ", "distance_to_the_next_conduction_band_eV": 0.06, "hole_mass_mₑ": 1.6, "hole_masses_by_direction_mₑ": {"at 18° from a": 0.74, "along b": 2.4, "at 18° from the normal to the ab plane": 8.2}, "hole_density_of_states_mass_mₑ": 3.3, "effective_density_of_valence_states_at_300_K_per_cm3": 1.5e+20, "valence_top_at": "Γ", "distance_to_the_next_valence_band_eV": 0.07}, "ground_state": {"method": "r²SCAN+rVV10", "program": "dft", "energy_above_hull_meV_per_atom": 6, "magnetic_order": "none"}, "run_times": {"this_property": ["r²SCAN+rVV10 single point with band energies, 6 runs (10 atoms, 30 k-points): from 10 s (bands at 44 k-points) to 29 s (bands at 320 k-points) on 16 vCPUs (Intel Xeon), summing to 1.9 min.", "r²SCAN+rVV10 single point with band energies (10 atoms, 30 k-points, bands at 1 k-point): 13 s on 4 vCPUs (Intel Xeon).", "BoltzTraP2, band interpolation and Boltzmann transport (10 atoms, 9 bands, 663 irreducible k-points): 27 s on 4 vCPUs (AMD EPYC).", "Together these used 33 vCPU-minutes."]}}